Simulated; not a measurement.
{"formula": "Pb2OBrF", "space_group": "Cmme", "property": "band gap", "method": {"name": "HSE06, without phonons or spin–orbit coupling, but for the values that name the coupling", "program": "dft", "known_error": "In our tests on ten halides of Tl or Pb, HSE06 without spin–orbit coupling missed the measured gap by 0.3 eV on average, either way."}, "notes": ["HSE06's band edges were sought on its k-mesh, at points where the ground state's bands lie at or near their edges, and where its own levels pointed to a narrower gap. So a place that symmetry doesn't fix is usually taken from those bands, and is only rough.", "The change that spin–orbit coupling makes to the gap is from HSE06 made self-consistent with it.", "In our tests on five halides of Tl or Pb, HSE06's gap with the coupling was 0.4 to 1.0 eV narrower than the measured one.", "Coordinates of k are in the reciprocal axes of the conventional cell."], "structure": {"cell": {"a": 5.829, "b": 12.969, "c": 5.844}, "sites": [["Pb", "8m", 0, 0.0985, 0.2203], ["O", "4a", 0.25, 0, 0], ["Br", "4g", 0, 0.25, 0.7695], ["F", "4b", 0.25, 0, 0.5]], "relaxed_in": "r²SCAN", "starting_structure": "a calculated one from the Materials Project"}, "values": {"band_gap_eV": 3.21, "gap_type": "indirect", "valence_top_at": "near k = (0.53, 0.02, 0.5)", "conduction_bottom_at": "Γ", "least_direct_gap_eV": 3.56, "least_direct_gap_at": "Γ", "band_gap_with_spin_orbit_eV": 3.02, "least_direct_gap_with_spin_orbit_eV": 3.38}, "ground_state": {"method": "r²SCAN", "program": "dft", "energy_above_hull_meV_per_atom": 0, "band_gap_eV": 2.72, "band_gap_with_spin_orbit_eV": 2.54, "magnetic_order": "none"}, "run_times": {"this_property": ["HSE06 single point with band energies, 2 runs (10 atoms, bands at 1 k-point): 6 s (3×3×3 k-mesh) and 10 s (48 k-points) on 16 vCPUs (AMD EPYC).", "HSE06+SOC single point with band energies (10 atoms, 3×3×3 k-mesh, bands at 1 k-point): 27 s on 16 vCPUs (AMD EPYC).", "Together these used 11 vCPU-minutes."]}}